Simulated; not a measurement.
{"formula": "ScZr2NiCu2Ga3", "space_group": "Amm2", "property": "orbital make-up of the electronic states", "method": {"name": "r²SCAN, with Löwdin's projections of the states", "program": "our DFT code", "known_error": "In our tests on 61 crystals, our DFT code and VASP agreed within 0.05 eV on a centre and 1 point on a share nine times in ten, but another choice of orbitals often changes a share by 10 to 60% of itself, and typically moves a centre by 0.1 eV, or by 0.3 for an early metal's d and 0.7 for a metal's p."}, "notes": ["Our DFT code projects the states on free atoms' orbitals, made orthogonal by Löwdin's method, and our own script averages over energy, so counts and shares are approximate.", "A shell's centre is the mean energy of the middle 80% of its filled states, over all its element's atoms, and its marks are the means around their 10% and 90% points. Its count includes its share of the bonds, so a formally empty shell has one too.", "Energies are from the Fermi level, and states are counted down to −12 eV, or −17 for Sc 3d, Zr 4d, Ga 4s and Ga 4p. A shell may have gaps between its marks, so its centre is a mean and needn't be a level. Weight in a distant band can pull a mark far out, and the centre too.", "Densities of states are of both spins, and are converged to about 5%, except beside narrow peaks and in dips. Those at the Fermi level are averaged over about 0.1 eV, so beside a steep edge they take in its tail.", "The rest of the states lies in shells that aren't named, such as most elements' outer s, or in no orbital, as between the atoms. Most metals' empty p shells aren't projected on, so their neighbours' counts and shares take in part of that weight.", "The d shell of Sc is wide enough to take in part of the neighbours' states, so its weight in the filled states and at the Fermi level can be too high."], "values": {"filled_shells": {"Sc 3d": {"electrons_per_atom": 1.8, "centre_eV": -1.83, "lower_mark_eV": -5.1, "upper_mark_eV": -0.2}, "Zr 4d": {"electrons_per_atom": 3.1, "centre_eV": -1.97, "lower_mark_eV": -5.3, "upper_mark_eV": -0.2}, "Ni 3d": {"electrons_per_atom": 8.8, "centre_eV": -2.12, "lower_mark_eV": -3.1, "upper_mark_eV": -1.0}, "Cu 3d": {"electrons_per_atom": 9.6, "centre_eV": -3.55, "lower_mark_eV": -4.1, "upper_mark_eV": -2.7}, "Ga 4s": {"electrons_per_atom": 1.2, "centre_eV": -6.79, "lower_mark_eV": -9.3, "upper_mark_eV": -2.5}, "Ga 4p": {"electrons_per_atom": 2.6, "centre_eV": -2.87, "lower_mark_eV": -6.5, "upper_mark_eV": -0.5}}, "states_at_the_fermi_level_per_eV_per_atom": 0.66, "mean_states_per_eV_per_atom_in_ranges_from_the_fermi_level": {"−1.5 to 0 eV": 0.72, "−0.3 to 0 eV": 0.77, "0 to 0.3 eV": 0.46, "0 to 1.5 eV": 0.47}, "shares_at_the_fermi_level_percent": {"Zr 4d": 43, "Ga 4p": 17, "Sc 3d": 17, "Ni 3d": 6, "Cu 3d": 5, "Ga 4s": 1, "the rest": 11}, "states_at_the_fermi_level_per_eV_per_atom_of_its_element": {"Sc 3d": 0.98, "Zr 4d": 1.28, "Ni 3d": 0.37, "Cu 3d": 0.16, "Ga 4s": 0.014, "Ga 4p": 0.34}}, "structure": {"cell": {"a": 3.864, "b": 11.283, "c": 6.582}, "sites": [["Sc", "2a", 0, 0, 0], ["Zr", "4d", 0, 0.2042, 0.3872], ["Ni", "2a", 0, 0, 0.5941], ["Cu", "4e", 0.5, 0.1663, 0.0931], ["Ga", "2b", 0.5, 0, 0.3474], ["Ga", "4e", 0.5, 0.1234, 0.7168]], "relaxed_in": "r²SCAN", "starting_structure": "a calculated one from the Open Quantum Materials Database"}, "ground_state": {"method": "r²SCAN", "program": "our DFT code", "energy_above_hull_meV_per_atom": 23, "magnetic_order": "none"}, "notes_on_the_results": {"notes": ["Within 1.5 eV of the Fermi level the density of states, per eV and atom and averaged over about 0.1 eV, is highest (0.89) at +1.40 eV. Within 1.5 eV of the Fermi level it is lowest (0.26) at +0.70 eV."]}, "run_times": {"this_property": ["Our DFT code, r²SCAN single point with density of states (9 atoms, 324 k-points, 2,448-point k-mesh for the density of states): 51 s on 16 vCPUs (AMD EPYC)."]}}